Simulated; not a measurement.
{"formula": "BaSn(PO4)2", "space_group": "P-3", "property": "Mössbauer parameters", "of": {"nucleus": "119Sn"}, "method": {"name": "r²SCAN", "program": "dft", "known_error": "In our tests its isomer shifts missed 27 measured ones by 0.12 mm/s on average, and its splittings were typically a quarter off, and too large for tin(II)."}, "notes": ["The parameters are for atoms at rest. Velocities are for the γ ray of 23.87 keV. The splitting has the sign of eQVzz, for the excited level's tabulated quadrupole moment Q of −132 mb (Stone, IAEA, INDC(NDS)-0833, 2021).", "The isomer shift is against CaSnO₃ or SnO₂, from the density at the nucleus by a straight line that is fitted to the measured shifts of 27 sites. How well it ranks similar crystals hasn't been tested.", "Spin–orbit coupling is left out, which can move the gradients at and beside Sn. In our tests it moved some heavy elements' by next to nothing, and Bi's in Bi₂Se₃ by over half.", "The remaining notes are on the crystal's structure and ground state.", "The gap in r²SCAN is typically 20 to 30% too narrow, by our tests."], "values": {"sites": {"Sn": {"isomer_shift_mm_per_s": -0.2, "quadrupole_splitting_mm_per_s": 0.28, "Vzz_1e21_V_per_m2": -3.32, "asymmetry": 0, "Vzz_axis": "along c"}}}, "structure": {"cell": {"a": 4.916, "c": 7.842}, "sites": [["Ba", "1a", 0, 0, 0], ["Sn", "1b", 0, 0, 0.5], ["P", "2d", "1/3", "2/3", 0.2745], ["O", "2d", "1/3", "2/3", 0.0816], ["O", "6g", 0.0606, 0.3497, 0.3386]], "relaxed_in": "r²SCAN", "starting_structure": "a calculated one from the Alexandria database"}, "ground_state": {"method": "r²SCAN", "program": "dft", "energy_above_hull_meV_per_atom": 0, "magnetic_order": "none"}, "notes_on_the_results": {"notes": ["By Löwdin's projections, Sn's valence shell holds 0.74 s and 1.39 p electrons, of which the p orbital along the axis of Vzz holds 0.48 electrons, and the two across it 0.45 each on average. These counts move charge from anions to cations, so they compare only between sites with like neighbours, and to about 0.03 electron. In our tests an imbalance of under 0.2 electron followed the gradient poorly. In a few test crystals an s electron was worth about +3.6 mm/s of shift, and a p electron −0.4."]}, "run_times": {"this_property": ["r²SCAN single point with electric field gradients (12 atoms, 288 k-points): 10 s on 4 vCPUs (AMD EPYC).", "r²SCAN single point (12 atoms, 288 k-points): 11 s on 4 vCPUs (AMD EPYC).", "Together these used 84 vCPU-seconds."]}}